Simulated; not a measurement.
{"material": "amorphous W₆₄Mo₃₆", "nominal_atomic_percent": {"Mo": 36.0, "W": 64.0}, "how_its_cells_were_made": "The learned potential PET-MAD-S 1.6 cooled 6 melts of about 100 atoms (starting temperature 2800 to 3300 K) at 73 to 240 K/ps, with its pressure corrected to DFT's, to 45% of their starting temperature, and then to 300 K in a few ps. VASP, in r²SCAN at one k-point, without spin, then relaxed each glass's atoms and volume at 0 K. So fast a quench leaves more disorder than a real glass has, and the composition may really crystallise or unmix.", "cell": "Number 4 of 5. One cell's values scatter about the glass's.", "atoms_in_the_cell": {"Mo": 36, "W": 64}, "structure": {"method": "A learned potential's quench, relaxed in r²SCAN by VASP.", "cubic_cell_side_angstrom": 11.777, "positions_angstrom": {"Mo": [[2.51, 6.0, 2.33], [11.46, 7.04, 10.38], [5.42, 7.35, 5.71], [6.98, 11.53, 9.1], [4.95, 9.56, 9.79], [1.79, 1.6, 7.64], [11.7, 5.58, 0.94], [10.75, 8.41, 1.24], [2.96, 9.94, 11.67], [9.63, 4.44, 7.57], [10.14, 4.48, 10.27], [4.95, 4.7, 1.73], [6.92, 2.9, 2.16], [0.61, 10.78, 7.79], [9.68, 11.18, 9.74], [0.53, 0.81, 10.33], [1.85, 2.75, 5.0], [0.97, 8.22, 6.45], [9.76, 3.71, 1.51], [5.63, 0.05, 4.77], [4.54, 0.26, 8.01], [4.94, 4.84, 7.65], [6.85, 0.93, 6.93], [0.34, 6.12, 7.96], [9.35, 8.73, 10.94], [7.49, 5.37, 2.09], [10.86, 9.78, 5.65], [7.16, 3.52, 6.89], [3.03, 6.7, 7.02], [4.81, 2.39, 0.49], [0.59, 3.73, 9.08], [8.39, 10.39, 1.88], [2.66, 4.57, 11.71], [8.37, 8.6, 6.34], [10.87, 10.99, 3.16], [9.14, 4.29, 4.56]], "W": [[3.08, 0.33, 5.59], [6.17, 4.58, 4.58], [10.38, 11.15, 0.41], [7.49, 6.08, 6.84], [4.36, 9.74, 4.31], [3.71, 11.56, 2.32], [9.28, 6.81, 8.83], [4.87, 0.12, 11.07], [6.61, 7.31, 11.08], [5.16, 7.24, 8.73], [5.38, 9.38, 1.23], [7.51, 1.07, 11.52], [10.53, 1.99, 3.98], [10.08, 6.18, 2.92], [11.58, 3.61, 6.24], [1.58, 0.86, 3.35], [10.0, 1.95, 11.2], [0.35, 8.11, 3.43], [2.9, 7.59, 4.63], [4.46, 2.29, 3.62], [9.3, 1.94, 6.28], [3.26, 2.62, 9.63], [3.56, 4.88, 4.53], [6.17, 9.95, 6.8], [0.54, 3.24, 11.58], [9.1, 6.17, 0.02], [3.0, 8.7, 2.25], [1.03, 10.48, 1.57], [6.86, 9.34, 3.92], [0.32, 9.82, 10.62], [5.23, 7.03, 2.99], [8.4, 2.26, 9.04], [2.15, 8.42, 9.22], [2.61, 11.32, 9.46], [11.68, 1.48, 1.53], [6.28, 0.23, 2.14], [7.38, 5.02, 9.33], [5.81, 2.44, 9.37], [7.71, 9.0, 8.86], [8.94, 1.19, 2.07], [7.84, 7.89, 1.66], [2.55, 3.17, 2.11], [5.02, 4.84, 10.56], [1.46, 7.67, 0.39], [9.46, 8.73, 3.77], [0.28, 4.03, 3.11], [7.44, 3.78, 11.55], [7.22, 10.19, 11.35], [4.53, 2.54, 6.42], [4.05, 7.3, 11.52], [8.55, 11.38, 4.68], [7.81, 6.73, 4.3], [0.01, 0.57, 5.77], [2.41, 1.02, 0.32], [9.19, 11.16, 7.3], [10.78, 8.83, 8.3], [10.35, 6.82, 5.87], [7.27, 2.04, 4.49], [2.4, 4.17, 7.12], [3.47, 9.44, 7.05], [10.87, 1.58, 8.3], [0.9, 5.74, 5.05], [1.66, 10.16, 4.61], [2.64, 5.72, 9.43]]}}, "density": {"method": "The volume that VASP's r²SCAN gave after the learned potential's quench.", "known_error": "Against 31 measured amorphous metals it was 3% high on average, and its root-mean-square error in a change was 9%.", "g_per_cm3": 15.5}, "resistivity": {"method": "Calculated by the Kubo–Greenwood formula, in r²SCAN without spin, by our plane-wave PAW DFT code, at 500 eV on a shifted 3×3×3 mesh. The formula's delta function is broadened to a half-width of 0.1 eV at 1/e of its height. The conductivity is averaged over the axes. The structure is VASP's relaxed one, with no thermal motion, so the temperature enters only by the Fermi function. Spin–orbit coupling, localisation beyond the cell, and a real sample's impurities, voids and surfaces are left out.", "known_error": "It narrowly missed our bar on 93 measured amorphous metals with under 40% of Mn, Fe and Co. It was about 10% low on average, and the root-mean-square error of the logarithm was 26% (32% among films), against 53% for one constant. By a split made afterwards, the 71 that are based on transition metals give 21% against 28%, with 83% of clearly different pairs in the right order, where our bar is 85%. All ten that measure over 300 µΩ cm came out at 0.4 to 0.7 of that. Only one of the 93 held nitrogen, and none was a boride or phosphide of an early transition metal.", "cautions": ["Some of these results are doubtful; see the notes after them."], "at_300_k_microohm_cm": 110.0, "at_other_broadenings_microohm_cm": {"0.05 eV": 116.0, "0.2 eV": 109.0, "0.4 eV": 111.0}, "notes_on_the_results": {"cautions": ["In this cell, Bragg reflections are stronger than in most of our glasses, and such partial order can lower the resistivity.", "Among the checked alloys that were calculated at 100 to 200 µΩ cm, one constant did as well as this method (22%), so a small difference from another such alloy may not be real."]}}, "density_of_states": {"method": "Our sums over the same levels, in r²SCAN without spin, by our plane-wave PAW DFT code, each broadened by exp(−x²/s²) with s = 0.15 eV, and counting both spins.", "known_error": "It wasn't checked against measurements. A measured Sommerfeld coefficient is larger than the bare one, by the electrons' coupling to vibrations and spins.", "at_the_fermi_level_per_ev_and_atom": 0.77}, "run_times": ["r²SCAN ground state and Kubo–Greenwood sums in our DFT code (100 atoms): 394 s on 16 vCPUs (AMD EPYC)."]}